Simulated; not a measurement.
{"formula": "C4H12Cu3N20", "space_group": "P-1", "property": "magnetic ground state among collinear orders", "method": {"name": "r²SCAN+rVV10", "program": "dft", "known_error": "On insulators without a U in our tests, it told rightly whether a magnet has a net moment or is an antiferromagnet in 124 of 135, missed measured ordered moments by 0.4 μB on average, and gave an order to 9 of 22 that really have none. Its competing phases and elements may have used any of our builds. Put on one zero, their energies agreed within 0.13 meV per atom in nine of ten, but about one magnetic run in fifty ended in another state."}, "notes": ["The moments are spins alone, and a site's is that within a sphere whose radius is about 0.4 of its atom's shortest bond.", "A label such as Cu1 counts that element's sites, in the structure's order.", "r²SCAN makes azides too stable beside N₂. So an azide can seem stable though the real one would release energy by giving off N₂.", "Without a U, the gap in r²SCAN+rVV10 of a compound with moments on an open d shell can be several times too narrow."], "caution": "Some of these results are doubtful; see the notes after them.", "values": {"magnetic_order": "ferromagnetic", "kind_of_order_is_decided_in_this_method": false, "net_moment_μB_per_formula_unit": 3.0, "magnetisation_T": 0.088, "site_moments_μB": {"Cu1": 0.59, "Cu2": 0.57, "Cu3": 0.54, "N1": 0.05, "N3": 0.04, "N4": 0.04, "N6": 0.04, "N7": 0.05, "N9": 0.09, "N10": 0.05, "N11": 0.05, "N12": 0.04, "N13": 0.04, "N14": 0.05, "N16": 0.05, "N19": 0.05}, "list_of_orders": [{"order": "spins opposed in none of the Cu2–Cu3 pairs at 3.05 Å, none of the Cu1–Cu1 pairs at 5.32 Å and all of the Cu1–Cu3 pairs at 6.97 Å", "energy_meV_per_magnetic_atom": -0.5}, {"order": "parallel spins", "energy_meV_per_magnetic_atom": 0}, {"order": "spins opposed in all of the Cu2–Cu3 pairs at 3.05 Å, none of the Cu1–Cu1 pairs at 5.32 Å and all of the Cu1–Cu3 pairs at 6.97 Å", "energy_meV_per_magnetic_atom": 0.5}]}, "structure": {"cell": {"a": 8.387, "b": 10.342, "c": 11.311, "alpha": 104.28, "beta": 106.37, "gamma": 112.49}, "sites": [["Cu", "2i", 0.0173, 0.3171, 0.2983], ["Cu", "2i", 0.133, 0.4204, 0.0735], ["Cu", "2i", 0.2502, 0.5848, 0.8977], ["C", "2i", 0.0486, 0.0553, 0.3267], ["C", "2i", 0.0816, 0.9202, 0.6119], ["C", "2i", 0.2992, 0.8188, 0.6183], ["C", "2i", 0.3226, 0.975, 0.825], ["N", "2i", 0.0256, 0.4125, 0.8889], ["N", "2i", 0.086, 0.7002, 0.2136], ["N", "2i", 0.114, 0.7403, 0.9447], ["N", "2i", 0.1048, 0.5496, 0.7049], ["N", "2i", 0.1533, 0.503, 0.621], ["N", "2i", 0.1497, 0.1927, 0.3037], ["N", "2i", 0.1961, 0.8034, 0.3115], ["N", "2i", 0.1795, 0.8629, 0.0341], ["N", "2i", 0.1898, 0.8598, 0.6874], ["N", "2i", 0.2, 0.4562, 0.5414], ["N", "2i", 0.2315, 0.4665, 0.27], ["N", "2i", 0.2127, 0.2375, 0.0153], ["N", "2i", 0.2421, 0.9809, 0.1175], ["N", "2i", 0.3256, 0.3475, 0.7904], ["N", "2i", 0.3685, 0.5811, 0.3585], ["N", "2i", 0.362, 0.5993, 0.0875], ["N", "2i", 0.3683, 0.259, 0.0577], ["N", "2i", 0.4789, 0.73, 0.8982], ["N", "2i", 0.4994, 0.6894, 0.4433], ["N", "2i", 0.478, 0.3749, 0.8515], ["H", "2i", -0.0006, 0.8361, 0.5079], ["H", "2i", 0.0308, 0.0435, 0.7691], ["H", "2i", 0.1501, 0.0346, 0.3929], ["H", "2i", 0.1815, 0.0273, 0.613], ["H", "2i", 0.1742, 0.1629, 0.2205], ["H", "2i", 0.2029, 0.7288, 0.5186], ["H", "2i", 0.2446, 1.005, 0.8788], ["H", "2i", 0.2796, 0.263, 0.3832], ["H", "2i", 0.3849, 0.7818, 0.678], ["H", "2i", 0.3941, 0.9181, 0.6071], ["H", "2i", 0.4008, 0.9276, 0.8769], ["H", "2i", 0.4235, 0.0778, 0.8211]], "relaxed_in": "r²SCAN+rVV10", "starting_structure": "a measured one from the Crystallography Open Database"}, "ground_state": {"method": "r²SCAN+rVV10", "program": "dft", "energy_above_hull_meV_per_atom": 399}, "notes_on_the_results": {"notes": ["By their coarse meshes of k-points, the list's energies can be several meV off.", "Its volume ends 7% smaller than in the measured structure from which it began. The calculation leaves out thermal and zero-point expansion.", "The magnetic order is undecided, since the lowest states are too close to rank with confidence. One of them has opposed spins and no net moment, and the values are for another.", "No state is clearly lower than this one, of those found from 43 collinear starts. The list's distances and energies, per Cu, are from rougher runs with fewer k-points, on the structure relaxed from parallel spins. With the two compared states relaxed and with the full k-points, the best other state (spins opposed in all of the Cu2–Cu3 pairs at 3.05 Å, none of Cu1–Cu1 at 5.32 Å and all of Cu1–Cu3 at 6.97 Å) lies 0.8 meV per Cu lower. That is so slight that parallel spins are shown by convention. The gap depends on the order: in r²SCAN+rVV10 and on the same k-points, another state, with opposed spins and no net moment, has a gap that is 0.13 eV wider. The list leaves out further states, from +0.8 up."]}}